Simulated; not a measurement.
{"formula": "Na3PrAc2Te6", "space_group": "C2/m", "property": "effective masses", "method": {"name": "r²SCAN+rVV10 without spin–orbit coupling or phonons, as the bare bands' conductivity masses, averaged over each edge's carriers at 300 K", "program": "Our DFT code and BoltzTraP2 26.3.1", "known_error": "We have no test with 4f electrons in the core, and in our tests against HSE06 with spin–orbit coupling, r²SCAN's mean masses were 8% off for the electrons of 12 semiconductors and 13% off for the holes of nine, which were mostly too light."}, "notes": ["A carrier's mass is the harmonic mean over directions.", "The distance to the next band is the least at one k-point, among the states within 0.1 eV of the edge.", "Spin–orbit coupling on its heavy atoms can change the masses markedly.", "Real 4f levels, which are left out, can lie within the gap, and then take the place of a band edge.", "Coordinates of k are in the reciprocal axes of the conventional cell.", "The remaining notes are on the crystal's structure and ground state.", "Pr is calculated as trivalent, with its 4f electrons held in the core, so their moment and levels are left out. Its PAW file is pslibrary's, regenerated with an added f projector that was set by agreement with VASP.", "The gap in r²SCAN+rVV10 is typically 20 to 30% too narrow, by our tests.", "With spin–orbit coupling a gap in r²SCAN+rVV10 is usually too narrow, so it needn't be nearer the real one than the gap without.", "The ground state's values with spin–orbit coupling are our DFT code's without it, plus the changes that VASP finds in r²SCAN, since our DFT code can't add it with our PAW files that hold 4f electrons in the core."], "caution": "The crystal's structure or ground state is in some doubt; see the notes after the results.", "values": {"electron_mass_mₑ": 0.47, "electron_masses_by_direction_mₑ": {"along b": 0.4, "at 17° from the normal to the ab plane": 0.46, "at 17° from a": 0.57}, "electron_density_of_states_mass_mₑ": 1.0, "effective_density_of_conduction_states_at_300_K_per_cm3": 2.6e+19, "conduction_bottom_at": "zone-boundary point k = (1, 0, 0)", "distance_to_the_next_conduction_band_eV": 0.34, "hole_mass_mₑ": 0.92, "hole_masses_by_direction_mₑ": {"at 20° from [10−1]": 0.46, "along b": 1.9, "at 21° from [101]": 1.9}, "hole_density_of_states_mass_mₑ": 2.2, "effective_density_of_valence_states_at_300_K_per_cm3": 8.1e+19, "valence_top_at": "near k = (0, 0.06, 0)", "distance_to_the_next_valence_band_eV": 0.01}, "structure": {"cell": {"a": 20.101, "b": 4.683, "c": 9.202, "beta": 101.73}, "sites": [["Na", "2a", 0, 0, 0], ["Na", "4i", 0.3331, 0, 0.6668], ["Pr", "2c", 0, 0, 0.5], ["Ac", "4i", 0.3347, 0, 0.17], ["Te", "4i", 0.1635, 0, 0.5755], ["Te", "4i", 0.1656, 0, 0.0857], ["Te", "4i", 0.4979, 0, 0.7406]], "relaxed_in": "r²SCAN+rVV10", "starting_structure": "a calculated one from the Alexandria database"}, "ground_state": {"method": "r²SCAN+rVV10", "program": "our DFT code", "energy_above_hull_meV_per_atom": 4, "magnetic_order_without_4f_moments": "none"}, "notes_on_the_results": {"notes": ["The remaining notes are on the crystal's structure and ground state.", "The ground state's band edges weren't searched for again with spin–orbit coupling, so its gap with that may be too wide."]}, "run_times": {"this_property": ["Our DFT code, r²SCAN+rVV10 single point with band energies, 6 runs (12 atoms, 25 k-points): from 40 s (bands at 46 k-points) to 1.8 min (bands at 254 k-points) on 16 vCPUs (Intel Xeon), summing to 7.0 min.", "Our DFT code, r²SCAN+rVV10 single point with band energies (12 atoms, 25 k-points, bands at 1 k-point): 53 s on 4 vCPUs (Intel Xeon).", "BoltzTraP2, band interpolation and Boltzmann transport (12 atoms, 6 bands, 805 irreducible k-points): 31 s on 4 vCPUs (AMD EPYC).", "Together these used 1.9 vCPU-hours."]}}